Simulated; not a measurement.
{"formula": "Tl3InV2Cl9", "space_group": "C2/m", "property": "Bader charges", "method": {"name": "r²SCAN+U+rVV10 (U = 1 eV on V), with Bader's analysis of the density", "program": "our DFT code", "known_error": "In our tests on over 100 crystals, our DFT code's and VASP's mean charges of an element differed by 0.01 e in the median, and by about 0.3 e at most, in perchlorates, where our DFT code's match a calculation with all the electrons."}, "notes": ["A Bader charge is not an oxidation state: in a salt it's usually smaller, and in an alloy it also counts how the atoms share the space.", "Our own script averages the atoms' charges, and gives any maximum of the density on a bond between two like atoms of a non-metal or metalloid to those atoms.", "The values leave out spin–orbit coupling.", "The remaining notes are on the crystal's structure and ground state.", "In our tests on five chlorides and bromides, the gap in r²SCAN with a U was up to 1.5 eV too narrow.", "r²SCAN+U+rVV10 can choose the wrong magnetic order, or give one to a crystal that really has none.", "With a U, an order of the d orbitals can distort a crystal far more than it really does."], "caution": "The crystal's structure or ground state is in some doubt; see the notes after the results.", "values": {"mean_charges_e": {"Tl": 0.8, "In": 0.87, "V": 1.62, "Cl": -0.72}, "mean_basin_volumes_Å3": {"Tl": 32.4, "In": 29.6, "V": 10.1, "Cl": 28.4}}, "structure": {"cell": {"a": 12.016, "b": 7.019, "c": 9.912, "beta": 91.24}, "sites": [["Tl", "2a", 0, 0, 0], ["Tl", "4i", 0.3255, 0, 0.2685], ["In", "2c", 0, 0, 0.5], ["V", "4i", 0.3334, 0, 0.8497], ["Cl", "2b", 0, 0.5, 0], ["Cl", "4e", 0.25, 0.25, 0], ["Cl", "4i", 0.1634, 0, 0.7281], ["Cl", "8j", 0.0911, 0.2542, 0.2838]], "relaxed_in": "r²SCAN+U+rVV10 (U = 1 eV on V)", "starting_structure": "a calculated one from the Alexandria database"}, "ground_state": {"method": "r²SCAN+U+rVV10", "program": "our DFT code", "energy_above_hull_meV_per_atom": 117, "magnetic_order": "antiferromagnetic"}, "notes_on_the_results": {"notes": ["The basins leave out 4% of the cell, where the density is under 0.001 electrons per bohr³.", "The remaining notes are on the crystal's structure and ground state.", "The crystal's relaxation began in space group P-3m1 with 15 atoms in the primitive cell, and didn't keep that symmetry.", "The ground state's band edges weren't searched for again with spin–orbit coupling, so its gap with that may be too wide."]}, "run_times": {"this_property": ["Our DFT code, r²SCAN+U+rVV10 single point with Bader charges (30 atoms, 128 k-points, spin-polarised): 8.6 min on 16 vCPUs (Intel Xeon)."]}}